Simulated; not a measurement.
{"formula": "MgSnAs2", "space_group": "I-42d", "property": "Mössbauer parameters", "of": {"nucleus": "119Sn"}, "method": {"name": "r²SCAN+rVV10", "program": "dft", "known_error": "In our tests its isomer shifts missed 27 measured ones by 0.12 mm/s on average, and its splittings were typically a quarter off, and too large for tin(II)."}, "notes": ["The parameters are for atoms at rest. Velocities are for the γ ray of 23.87 keV. The splitting has the sign of eQVzz, for the excited level's tabulated quadrupole moment Q of −132 mb (Stone, IAEA, INDC(NDS)-0833, 2021).", "The isomer shift is against CaSnO₃ or SnO₂, from the density at the nucleus by a straight line that is fitted to the measured shifts of 27 sites. How well it ranks similar crystals hasn't been tested.", "Spin–orbit coupling is left out, which can move the gradients at and beside Sn. In our tests it moved some heavy elements' by next to nothing, and Bi's in Bi₂Se₃ by over half."], "caution": "The crystal's structure or ground state is in some doubt; see the notes after the results.", "structure": {"cell": {"a": 6.072, "c": 11.871}, "sites": [["Mg", "4a", 0, 0, 0], ["Sn", "4b", 0, 0, 0.5], ["As", "8d", 0.2499, 0.25, 0.125]], "relaxed_in": "r²SCAN+rVV10", "starting_structure": "a calculated one from the Materials Project"}, "values": {"sites": {"Sn": {"isomer_shift_mm_per_s": 1.74, "quadrupole_splitting_mm_per_s": -0.03, "Vzz_1e21_V_per_m2": 0.38, "asymmetry": 0, "Vzz_axis": "along c"}}}, "ground_state": {"method": "r²SCAN+rVV10", "program": "dft", "energy_above_hull_meV_per_atom": 0, "magnetic_order": "none"}, "notes_on_the_results": {"notes": ["By Löwdin's projections, Sn's valence shell holds 1.29 s and 2.22 p electrons, of which the p orbital along the axis of Vzz holds 0.73 electrons, and the two across it 0.74 each on average. These counts move charge from anions to cations, so they compare only between sites with like neighbours, and to about 0.03 electron. In our tests an imbalance of under 0.2 electron followed the gradient poorly. In a few test crystals an s electron was worth about +3.6 mm/s of shift, and a p electron −0.4.", "The remaining notes are on the crystal's structure and ground state.", "At its size, the gap in r²SCAN+rVV10 is typically 20 to 40% too narrow, by our tests, and can be under half the real one."]}, "run_times": {"this_property": ["r²SCAN+rVV10 single point with electric field gradients (8 atoms, 200 k-points): 18 s on 4 vCPUs (AMD EPYC).", "r²SCAN+rVV10 single point (8 atoms, 200 k-points): 23 s on 4 vCPUs (AMD EPYC).", "Together these used 2.7 vCPU-minutes."]}}